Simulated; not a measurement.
{"material": "amorphous SiO₂/largely crystalline HfO₂ with an oxide layer of 75% Y and 25% Ge", "family": "dipole layers between amorphous silica and largely crystalline hafnia", "design": {"dopant": "Y", "codopant": "Ge", "share": 25}, "added_cations_1e14_per_cm2": {"Ge": 1.81, "Y": 5.44}, "method": "Learned potentials made this structure. NEP89 quenched the two films, and PET-MAD relaxed them, and then, with every mass set to 25 u, melted the middle of the stack at 5000 K, held it at 3200 K for 4.5 ps, cooled it to 1400 K in 9 ps and then to 100 K, and relaxed it. r²SCAN at 500 eV (PAW, Γ point, dipole correction) then relaxed it for up to 12 steps, towards 0.12 eV/Å. Atoms tagged 0 stayed where the potentials put them, and those tagged 2 moved as one body. The undoped stacks' and crystalline oxides' values were calculated beforehand in the DFT code, with the same PAW files. A threshold shift is the vacuum step of a blank, which is the same stack with a layer of HfO₂, less this stack's.", "check_against_measurements": "This method missed its check: for six elements, differences between mean shifts were 0.32 V off, where 0.25 was allowed and predicting no change gives 0.44. That supports a large change's direction, and not its size. The other quantities are unchecked. No measured shift was compared for Ge. Measured with Y alone, in other stacks: −0.14 V for 0.1 nm of its oxide, and −0.22 V for 0.7 nm (Zheng et al., IEEE Transactions on Electron Devices, 2022).", "limits": "There is no silicon channel, gate metal or fixed charge, and the layer was put at the interface by hand. The potentials have no explicit long-range electrostatics. PET-MAD's energies favour large dipoles more than r²SCAN's do, so it probably exaggerates differences between layers. The slab's free faces can set its gap. The melt's height is fixed by an assumed volume for each oxide, which the added thickness mostly repeats.", "note": "This is one small glass. Its step scatters from glass to glass by 0.6 to 1.2 V, depending on the layer, so only the mean of many is a prediction. A state's shares are as the DFT code divides it among the atoms, and another division would give other shares.", "zero_of_the_shifts": "The blank only adds HfO₂ to HfO₂, which should shift nothing, yet its vacuum step lies 0.26 ± 0.05 V from that of the stack with no layer, for an unknown cause. So the zero of these shifts is unsure by about that much, and those from the blank were mostly more negative than the measured ones.", "threshold_shift_of_all_cells_V": {"mean": -0.322, "standard_error": 0.075, "cells": 128, "mean_from_the_stack_with_no_layer": -0.057}, "r2SCAN": {"vacuum_step_hafnia_less_silica_eV": -1.566, "slab_gap_eV": 3.735, "highest_filled_state_shares": {"O": 0.93, "Si": 0.0, "Hf": 0.06, "Ge": 0.0, "Y": 0.01}, "lowest_empty_state_shares": {"O": 0.39, "Si": 0.0, "Hf": 0.61, "Ge": 0.0, "Y": 0.0}, "threshold_shift_V": -0.109, "largest_force_left_eV_per_angstrom": 0.111, "dopants": {"Ge": {"effective_coordination_number": 4.46, "oxygen_bond_angstrom": 1.806, "share_of_its_oxygens_on_Si": 0.22, "share_of_its_oxygens_on_Hf": 0.67}, "Y": {"effective_coordination_number": 5.12, "oxygen_bond_angstrom": 2.263, "share_of_its_oxygens_on_Si": 0.32, "share_of_its_oxygens_on_Hf": 0.75}}, "Si_O_Si_bridges": 40, "oxygens_on_one_Si": 16, "O_O_bonds": 0}, "structure_from_the_learned_potentials": {"cell_angstrom": [10.5, 10.5, 29.0], "elements": "O O O Si O O O Si Si Si O O O O Si O O O O O O O O O O Si Si O O O Si Si O Si O O Si O O O Si Si Si O Si O O Si O O O O O O O O Si O Si O O Si Si O Si O Si Si O Si O O O Hf O O Hf O O Hf O O O Hf O O Hf Hf Hf O O Hf Hf O O O Hf Hf O O O O O O O Hf O Hf Hf Hf O O O O O O O Hf O O Hf O O Hf O Hf O O O Hf Hf O Hf O O O O O O O O Hf Hf O Ge O O Y Y O O O O O O Y O Ge O Y O Y Y O O", "tags": "100111011010110110000010100110101110001000001010011100100010110000110111221221111112122221112211212222122111121212221111221121111111212112222121111111111111111111111", "positions_angstrom": [[9.288, 0.565, 12.955], [8.244, 7.063, 5.156], [1.873, 1.411, 6.975], [2.23, 4.543, 10.778], [8.34, 8.688, 15.063], [2.259, 6.031, 10.09], [1.326, 9.439, 7.244], [7.07, 6.178, 10.902], [10.292, 2.898, 9.524], [7.905, 9.722, 8.451], [1.157, 4.365, 15.39], [9.821, 8.393, 6.434], [5.957, 7.364, 10.766], [1.97, 4.676, 12.318], [4.308, 3.884, 6.364], [2.614, 0.436, 12.204], [5.928, 2.894, 10.032], [9.495, 9.501, 8.781], [7.973, 9.884, 5.24], [5.726, 4.216, 5.641], [7.394, 2.097, 5.508], [3.8, 10.243, 7.469], [5.036, 2.67, 15.531], [7.485, 3.846, 7.557], [7.431, 5.865, 9.355], [7.238, 3.66, 5.944], [0.405, 1.994, 6.724], [1.208, 3.503, 9.988], [6.425, 4.869, 11.647], [1.698, 5.361, 7.711], [6.066, 8.98, 10.968], [2.68, 9.256, 8.092], [3.721, 3.95, 10.51], [2.954, 9.712, 11.167], [9.782, 1.71, 10.499], [7.784, 0.582, 7.57], [1.443, 4.853, 6.18], [3.001, 4.612, 5.67], [5.389, 2.786, 12.795], [8.394, 4.509, 5.166], [8.338, 4.94, 8.415], [3.43, 1.327, 7.365], [1.965, 6.646, 8.65], [0.536, 7.417, 8.707], [9.297, 1.904, 12.022], [4.382, 4.26, 7.968], [9.278, 4.164, 9.488], [0.031, 8.687, 7.837], [7.431, 8.528, 7.413], [2.4, 9.754, 9.631], [3.587, 1.525, 17.469], [6.72, 9.184, 12.431], [0.649, 3.451, 6.088], [0.347, 5.81, 5.377], [6.97, 9.673, 9.777], [4.195, 2.248, 6.277], [9.213, 5.822, 5.692], [9.158, 5.789, 7.319], [6.366, 3.236, 11.58], [9.852, 1.128, 5.844], [0.711, 6.933, 13.658], [2.215, 1.214, 16.592], [8.248, 0.815, 6.016], [3.086, 7.684, 8.031], [8.273, 8.459, 5.997], [10.147, 2.132, 8.12], [1.843, 8.051, 13.34], [4.501, 3.276, 9.303], [3.798, 1.894, 8.837], [0.923, 4.001, 16.904], [2.23, 8.391, 11.797], [8.286, 6.691, 11.856], [9.147, 1.177, 21.568], [5.224, 10.014, 22.269], [6.392, 6.41, 14.068], [3.95, 2.871, 23.467], [5.423, 6.334, 21.956], [3.002, 9.751, 19.339], [9.512, 8.063, 21.123], [3.116, 4.875, 19.399], [2.288, 7.058, 19.567], [10.115, 7.976, 17.874], [6.726, 0.482, 14.788], [2.843, 7.897, 23.213], [1.198, 2.402, 17.12], [1.055, 4.547, 21.774], [5.317, 2.801, 21.926], [7.777, 1.134, 23.105], [0.386, 6.543, 21.756], [2.486, 2.964, 19.781], [1.695, 4.882, 17.984], [9.006, 4.136, 19.345], [2.603, 4.55, 23.076], [3.404, 9.852, 23.662], [8.871, 3.929, 21.334], [7.208, 7.16, 20.872], [10.485, 2.745, 22.033], [6.8, 9.562, 16.419], [6.022, 8.282, 22.758], [6.872, 6.122, 23.454], [3.809, 4.454, 21.431], [6.338, 4.52, 21.55], [2.632, 1.145, 14.997], [8.737, 9.655, 23.067], [1.149, 8.492, 22.304], [1.504, 8.564, 18.404], [10.278, 2.606, 19.666], [8.618, 1.162, 14.907], [6.904, 0.678, 19.48], [7.998, 7.756, 22.628], [9.736, 4.11, 17.242], [9.146, 2.804, 23.586], [8.579, 3.159, 14.858], [1.472, 2.88, 23.639], [1.574, 6.306, 23.518], [1.127, 0.888, 22.098], [9.962, 5.912, 19.944], [3.357, 1.289, 19.511], [8.488, 0.367, 16.744], [4.877, 6.257, 19.794], [10.234, 9.984, 21.505], [3.877, 7.924, 21.555], [4.992, 9.102, 15.536], [5.571, 2.648, 17.46], [6.161, 0.191, 23.844], [8.572, 7.465, 19.252], [7.84, 5.669, 18.545], [7.119, 8.088, 17.785], [2.005, 7.916, 16.476], [4.288, 8.234, 19.565], [7.583, 7.718, 13.459], [3.24, 7.785, 14.089], [7.909, 4.448, 22.952], [5.591, 9.665, 20.217], [6.44, 1.073, 21.54], [4.38, 6.08, 15.851], [8.438, 9.997, 19.503], [6.671, 2.887, 23.435], [9.302, 6.18, 22.964], [3.827, 1.075, 21.591], [4.028, 6.162, 23.476], [1.044, 0.802, 13.612], [2.702, 1.27, 23.237], [5.153, 2.118, 19.64], [8.485, 4.513, 15.968], [1.002, 9.33, 13.984], [7.853, 2.645, 11.956], [10.356, 7.83, 15.614], [4.791, 1.027, 14.104], [0.054, 2.633, 12.784], [4.566, 4.249, 18.129], [4.309, 7.855, 17.654], [6.015, 0.507, 17.681], [0.506, 9.943, 19.668], [0.062, 1.039, 15.264], [5.839, 6.125, 17.678], [1.464, 10.444, 17.27], [3.744, 7.764, 15.836], [7.538, 2.564, 18.666], [10.049, 0.872, 18.272], [4.581, 9.629, 11.032], [0.246, 4.774, 13.558], [5.233, 4.675, 14.446], [9.151, 5.892, 15.128], [6.764, 4.433, 16.376]]}, "structure_after_r2SCAN": {"cell_angstrom": [10.5, 10.5, 29.0], "elements": "O O O Si O O O Si Si Si O O O O Si O O O O O O O O O O Si Si O O O Si Si O Si O O Si O O O Si Si Si O Si O O Si O O O O O O O O Si O Si O O Si Si O Si O Si Si O Si O O O Hf O O Hf O O Hf O O O Hf O O Hf Hf Hf O O Hf Hf O O O Hf Hf O O O O O O O Hf O Hf Hf Hf O O O O O O O Hf O O Hf O O Hf O Hf O O O Hf Hf O Hf O O O O O O O O Hf Hf O Ge O O Y Y O O O O O O Y O Ge O Y O Y Y O O", "tags": "100111011010110110000010100110101110001000001010011100100010110000110111221221111112122221112211212222122111121212221111221121111111212112222121111111111111111111111", "positions_angstrom": [[9.164, 0.738, 12.908], [8.244, 7.063, 5.156], [1.873, 1.411, 6.975], [2.198, 4.555, 10.781], [8.134, 8.942, 15.047], [2.244, 6.036, 10.095], [1.326, 9.439, 7.244], [7.032, 6.228, 10.874], [10.279, 2.91, 9.51], [7.905, 9.722, 8.451], [0.906, 4.839, 15.236], [9.821, 8.393, 6.434], [5.954, 7.434, 10.706], [1.905, 4.744, 12.33], [4.308, 3.884, 6.364], [2.591, 0.575, 12.175], [5.903, 2.949, 10.002], [9.495, 9.501, 8.781], [7.973, 9.884, 5.24], [5.726, 4.216, 5.641], [7.394, 2.097, 5.508], [3.8, 10.243, 7.469], [4.834, 3.027, 15.405], [7.485, 3.846, 7.557], [7.428, 5.872, 9.348], [7.238, 3.66, 5.944], [0.405, 1.994, 6.724], [1.195, 3.492, 10.008], [6.278, 4.974, 11.598], [1.698, 5.361, 7.711], [6.07, 9.038, 10.97], [2.68, 9.256, 8.092], [3.669, 3.95, 10.511], [2.946, 9.839, 11.143], [9.686, 1.739, 10.462], [7.784, 0.582, 7.57], [1.443, 4.853, 6.18], [3.001, 4.612, 5.67], [5.23, 2.915, 12.72], [8.394, 4.509, 5.166], [8.338, 4.94, 8.415], [3.43, 1.327, 7.365], [1.965, 6.646, 8.65], [0.536, 7.417, 8.707], [9.162, 2.037, 11.936], [4.382, 4.26, 7.968], [9.301, 4.197, 9.481], [0.031, 8.687, 7.837], [7.431, 8.528, 7.413], [2.43, 9.847, 9.597], [3.354, 1.956, 17.335], [6.807, 9.191, 12.39], [0.649, 3.451, 6.088], [0.347, 5.81, 5.377], [6.955, 9.724, 9.762], [4.195, 2.248, 6.277], [9.213, 5.822, 5.692], [9.158, 5.789, 7.319], [6.242, 3.35, 11.551], [9.852, 1.128, 5.844], [0.498, 7.201, 13.515], [1.986, 1.637, 16.466], [8.248, 0.815, 6.016], [3.086, 7.684, 8.031], [8.273, 8.459, 5.997], [10.147, 2.132, 8.12], [1.66, 8.295, 13.232], [4.469, 3.287, 9.293], [3.798, 1.894, 8.837], [0.695, 4.446, 16.753], [2.1, 8.558, 11.703], [8.262, 6.634, 11.868], [8.916, 1.624, 21.427], [4.992, 10.461, 22.127], [6.208, 6.579, 13.963], [3.718, 3.318, 23.325], [5.192, 6.781, 21.815], [2.804, 10.168, 19.203], [9.281, 8.509, 20.984], [2.901, 5.297, 19.249], [2.085, 7.492, 19.419], [9.91, 8.4, 17.743], [6.608, 0.821, 14.628], [2.612, 8.344, 23.071], [0.961, 2.843, 16.933], [0.824, 4.994, 21.632], [5.086, 3.248, 21.785], [7.546, 1.581, 22.963], [0.154, 6.99, 21.615], [2.271, 3.393, 19.645], [1.482, 5.311, 17.824], [8.785, 4.572, 19.21], [2.372, 4.997, 22.934], [3.173, 10.299, 23.52], [8.636, 4.369, 21.192], [6.975, 7.605, 20.73], [10.253, 3.192, 21.892], [6.635, 9.947, 16.262], [5.791, 8.73, 22.616], [6.64, 6.569, 23.312], [3.578, 4.901, 21.289], [6.106, 4.967, 21.408], [2.437, 1.501, 14.888], [8.506, 10.102, 22.925], [0.917, 8.939, 22.162], [1.288, 9.008, 18.29], [10.069, 3.062, 19.521], [8.477, 1.537, 14.767], [6.684, 1.099, 19.341], [7.767, 8.203, 22.486], [9.517, 4.578, 17.092], [8.914, 3.251, 23.444], [8.493, 3.553, 14.707], [1.241, 3.327, 23.497], [1.342, 6.752, 23.376], [0.896, 1.335, 21.956], [9.736, 6.349, 19.813], [3.128, 1.712, 19.367], [8.307, 0.766, 16.596], [4.652, 6.683, 19.648], [10.003, 10.431, 21.363], [3.645, 8.371, 21.413], [4.769, 9.549, 15.366], [5.374, 3.055, 17.328], [5.929, 0.638, 23.702], [8.352, 7.899, 19.114], [7.637, 6.102, 18.394], [6.892, 8.515, 17.691], [1.829, 8.364, 16.373], [4.097, 8.665, 19.419], [7.59, 7.724, 13.493], [3.046, 8.048, 13.998], [7.678, 4.895, 22.81], [5.378, 10.103, 20.082], [6.209, 1.52, 21.398], [4.198, 6.475, 15.745], [8.236, 10.437, 19.372], [6.439, 3.334, 23.293], [9.07, 6.627, 22.822], [3.595, 1.522, 21.449], [3.797, 6.609, 23.334], [0.92, 1.051, 13.501], [2.471, 1.717, 23.095], [4.932, 2.52, 19.483], [8.263, 4.896, 15.801], [0.836, 9.586, 13.87], [7.736, 2.782, 11.926], [10.202, 8.187, 15.517], [4.601, 1.254, 14.056], [-0.106, 2.838, 12.668], [4.356, 4.66, 17.992], [4.154, 8.29, 17.506], [5.834, 0.927, 17.522], [0.296, 10.395, 19.547], [-0.085, 1.324, 15.134], [5.638, 6.518, 17.55], [1.244, 10.893, 17.189], [3.564, 8.168, 15.728], [7.34, 2.984, 18.54], [9.827, 1.311, 18.154], [4.577, 9.684, 11.091], [0.029, 5.051, 13.355], [4.874, 4.985, 14.316], [8.878, 6.29, 14.914], [6.572, 4.773, 16.263]]}, "run_times": ["melt and quench of 2 cells with the learned potential PET-MAD, 64 runs (165 atoms): 2,286 to 6,324 s each on 4 vCPUs (AMD EPYC, Intel Xeon).", "r²SCAN relaxation, 128 runs (165 atoms): 93 to 1,275 s each on 16 vCPUs (AMD EPYC, Intel Xeon).", "HSE06 single point, 4 runs (165 atoms): 415 to 929 s each on 16 vCPUs (AMD EPYC, Intel Xeon)."]}